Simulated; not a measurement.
{"formula": "Ti2Fe2IrPdAl2", "space_group": "P-4m2", "property": "relaxed structure and formation energy", "method": {"name": "r²SCAN", "program": "dft", "known_error": "On magnetic metals in our tests, it missed measured formation enthalpies by 0.08 eV per atom and volumes by 2% on average. Its competing phases and elements may have used any of our builds. Put on one zero, their energies agreed within 0.13 meV per atom in nine of ten, but about one magnetic run in fifty ended in another state."}, "notes": ["A learned potential took the relaxation's first steps, and DFT finished it. No distortion of lower symmetry was looked for, except any that an order of spins or orbitals brings, so the crystal may be unstable against one.", "The values with spin–orbit coupling rest on a further run, with no atom moved and the spins started along c. All the others leave it out.", "The hull is built from a list of measured and predicted phases of these elements, in the same method. Most of those were relaxed by a learned potential and then loosely by DFT, which in a few left the potential's cell as it was.", "In our tests the cohesive energies of 22 transition metals missed by 0.4 eV per atom on average, and a compound carries its elements' errors in proportion.", "The states at the Fermi level are averaged over about 0.1 eV.", "A label such as Fe1 counts that element's sites, in the structure's order.", "Our list of phases has no other structure of this formula, so none was compared.", "r²SCAN puts the magnetic metals Cr, Fe and Co too low in energy beside many of their compounds, so one that has been made can seem unstable, most of all where that element is among its competing phases. In our tests, the formation energies of CoSb, Co₂P, Zr₂Co, HfCo₂, FeGe, FeSi and Cr₃Si lay about 0.1 to 0.2 eV per atom above measured ones, but those of Pt's alloys with Cr or Fe (CrPt₃, FePt, FePt₃ and Fe₃Pt) lay about as far below.", "r²SCAN can give a metal moments that are too large, or that the real one lacks, and can choose the wrong order."], "caution": "Some of these results are doubtful; see the notes after them.", "structure": {"cell": {"a": 4.239, "c": 6.007}, "sites": [["Ti", "2g", 0, 0.5, 0.2453], ["Fe", "1a", 0, 0, 0], ["Fe", "1c", 0.5, 0.5, 0.5], ["Ir", "1b", 0.5, 0.5, 0], ["Pd", "1d", 0, 0, 0.5], ["Al", "2g", 0, 0.5, 0.7497]], "relaxed_in": "r²SCAN", "before_relaxation": {"source": "a calculated one from the Open Quantum Materials Database", "space_group": "P-4m2", "cell": {"a": 4.237, "c": 6.02}, "sites": [["Ti", "2g", 0, 0.5, 0.2463], ["Fe", "1a", 0, 0, 0], ["Fe", "1c", 0.5, 0.5, 0.5], ["Ir", "1b", 0.5, 0.5, 0], ["Pd", "1d", 0, 0, 0.5], ["Al", "2g", 0, 0.5, 0.75]]}}, "values": {"formation_energy_eV_per_atom": -0.649, "energy_above_hull_meV_per_atom": 46, "cohesive_energy_eV_per_atom": 5.29, "band_gap_eV": 0.0, "states_at_fermi_level_per_eV_per_atom": 0.34, "unenhanced_sommerfeld_coefficient_mJ_per_K2_per_mol_of_atoms": 0.8, "density_g_per_cm3": 8.61, "volume_Å3_per_atom": 13.49, "magnetic_order": "antiferromagnetic", "kind_of_order_is_decided_in_this_method": true, "net_moment_μB_per_formula_unit": 0.0, "formation_energy_with_spin_orbit_eV_per_atom": -0.647, "band_gap_with_spin_orbit_eV": 0.0, "states_at_fermi_level_with_spin_orbit_per_eV_per_atom": 0.34, "dimensions_of_bonding": 3, "is_polar": false, "nearest_neighbours_Å": {"Ti–Fe": 2.58, "Ti–Ir": 2.58, "Fe–Al": 2.6, "Pd–Al": 2.6}, "neighbours": {"Ti": "4 Fe (2 at 2.58 and 2 at 2.61 Å), 2 Ir at 2.58 Å, 2 Pd at 2.61 Å and 6 Al (1 at 2.98, 4 at 3.00 and 1 at 3.03 Å)", "Fe1": "4 Ti at 2.58 Å, 4 Al at 2.60 Å, 4 Ir at 3.00 Å and 2 Pd at 3.00 Å", "Fe2": "4 Al at 2.60 Å, 4 Ti at 2.61 Å, 4 Pd at 3.00 Å and 2 Ir at 3.00 Å", "Ir": "4 Ti at 2.58 Å, 4 Al at 2.60 Å and 6 Fe at 3.00 Å", "Pd": "4 Al at 2.60 Å, 4 Ti at 2.61 Å and 6 Fe at 3.00 Å", "Al": "4 Fe at 2.60 Å, 2 Pd at 2.60 Å, 2 Ir at 2.60 Å and 6 Ti (1 at 2.98, 4 at 3.00 and 1 at 3.03 Å)"}, "lowest_mixture_of_other_formulas": [{"formula": "TiFeIrAl", "space_group": "F-43m", "share_of_atoms": 0.275, "formation_energy_eV_per_atom": -0.789, "structure_is_from": "Alexandria"}, {"formula": "TiFe2", "space_group": "Fd-3m", "share_of_atoms": 0.263, "formation_energy_eV_per_atom": -0.218, "structure_is_by_analogy": true}, {"formula": "PdAl", "space_group": "P2_13", "share_of_atoms": 0.25, "formation_energy_eV_per_atom": -0.926, "structure_is_from": "the Materials Project"}, {"formula": "Ti13Ir8Al9", "space_group": "R3m", "share_of_atoms": 0.188, "formation_energy_eV_per_atom": -0.921, "structure_is_by_analogy": true}, {"formula": "Ti2FeIr", "space_group": "Fm-3m", "share_of_atoms": 0.025, "formation_energy_eV_per_atom": -0.669, "structure_is_from": "the Materials Project"}], "energy_above_that_mixture_meV_per_atom": 46}, "notes_on_the_results": {"notes": ["The formation energy is relative to ω-Ti (lower in r²SCAN than its usual form), ferromagnetic bcc Fe, fcc Ir, fcc Pd (ferromagnetic in r²SCAN, unlike the real metal; the moments lower that metal by about 10 meV per Pd atom) and fcc Al.", "The TiFe₂ in the mixture lies 7 meV per atom below a measured form, which is in space group P6_3/mmc (COD 1539904).", "In its magnetic order, a distortion strains the crystal by up to 0.2%, which is averaged out in the structure that is given."]}, "run_times": {"relaxation_and_ground_state": ["The learned potential PET-OMat, first guess at the structure, which DFT may not use (8 atoms): 9 s on 4 vCPUs (Intel Xeon).", "r²SCAN single point, 11 runs (8 atoms): from 10 s (392 k-points, light settings) to 55 s (864 k-points, spin-polarised) on 4 vCPUs (AMD EPYC), summing to 5.0 min.", "r²SCAN single point, 14 runs (spin-polarised): from 14 s (16 atoms, 200 k-points, light settings) to 73 s (16 atoms, 392 k-points) on 16 vCPUs (AMD EPYC), summing to 8.0 min.", "r²SCAN relaxation, 11 runs (spin-polarised): from 12 s (8 atoms, 384 k-points, 5 steps) to 69 s (16 atoms, 432 k-points, 4 steps) on 16 vCPUs (AMD EPYC), summing to 6.2 min.", "r²SCAN single point, 3 runs (8 atoms, spin-polarised, light settings): from 40 s (392 k-points) to 48 s (400 k-points) on 4 vCPUs (AMD EPYC), summing to 2.1 min.", "r²SCAN single point with band energies (16 atoms, 392 k-points, bands at 205 k-points, spin-polarised): 96 s on 16 vCPUs (AMD EPYC).", "r²SCAN single point with density of states (16 atoms, 5×5×5 k-mesh, 10×10×10 k-mesh for the density of states, spin-polarised): 61 s on 16 vCPUs (AMD EPYC).", "r²SCAN+SOC single point with density of states (16 atoms, 5×5×5 k-mesh, 10×10×10 k-mesh for the density of states): 65 s on 16 vCPUs (AMD EPYC).", "Together these used 5.3 vCPU-hours."]}}